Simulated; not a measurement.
{"formula": "LiC3O3N3H3Cl", "space_group": "R3m", "property": "piezoelectric response", "method": {"name": "r²SCAN+rVV10, from the Berry phases and stresses of strained cells, the Born charges and the vibrations at Γ, at 0 K, with the response to a field in r²SCAN", "program": "dft", "known_error": "In our tests of r²SCAN on three crystals like wurtzite, d₃₃ was 2 to 20% from the measured one, and a soft crystal's coefficients, or those whose electrons' and atoms' parts largely cancel, can be much further off."}, "notes": ["The coefficients are the independent ones of one domain, in Voigt's notation, with x along a and y in the plane of a and b. e is for a held strain, and d for a free crystal. Both change sign in the inverted crystal.", "The remaining notes are on the crystal's structure and ground state.", "The gap in r²SCAN+rVV10 is typically 20 to 30% too narrow, by our tests."], "caution": "Some of these results are doubtful; see the notes after them.", "values": {"largest_longitudinal_e_C_per_m2": null, "largest_longitudinal_d_pC_per_N": null, "largest_shear_d_pC_per_N": null, "size_of_hydrostatic_d_pC_per_N": null, "largest_longitudinal_g_mV_m_per_N": null, "largest_thickness_coupling_k2_percent": null, "largest_shear_thickness_coupling_k2_percent": null, "largest_clamped_film_e31f_C_per_m2": null, "largest_harvesting_figure_GPa": null, "e_C_per_m2": null, "d_pC_per_N": null}, "structure": {"cell": {"a": 7.701, "c": 9.199}, "sites": [["Li", "3a", 0, 0, 0], ["C", "9b", 0.105, 0.895, 0.6066], ["O", "9b", 0.1966, 0.8034, 0.606], ["N", "9b", 0.2333, 0.7667, 0.2733], ["H", "9b", 0.1559, 0.8441, 0.2709], ["Cl", "3a", 0, 0, 0.2577]], "relaxed_in": "r²SCAN+rVV10", "starting_structure": "a measured one from the Crystallography Open Database"}, "ground_state": {"method": "r²SCAN+rVV10", "program": "dft", "energy_above_hull_meV_per_atom": 0, "magnetic_order": "none"}, "notes_on_the_results": {"notes": ["No reliable coefficients were found. With the atoms free, the lowest eigenvalue of the elastic constants, which counts a shear's constant twice, is −0.6 GPa, which is within its error of zero, so the calculation can't tell whether the crystal is mechanically stable. The lowest eigenvalue belongs to a strain in the proportions ε₁ = 0.1, ε₂ = −0.1, ε₄ = 1, with x along a and y in the plane of a and b. What the strained cells gave in r²SCAN+rVV10 follows. Those numbers are for a cell that is held in this shape, and don't count as results. Elastic constants, with the atoms free and no field: C₁₁ = 90.0, C₁₂ = 60.8, C₁₃ = 7.0, C₃₃ = 31.3, C₄₄ = 0.0 and C₁₄ = −2.0 GPa. Piezoelectric stress coefficients, with x along a and y in the plane of a and b: e₁₅ = −0.02, e₂₂ = −0.17, e₃₁ = −0.04 and e₃₃ = 0.07 C/m².", "The lowest vibration at Γ, at 31 cm⁻¹, is too near zero to tell whether the crystal would distort."]}, "run_times": {"this_property": ["r²SCAN+rVV10 finite-difference Γ-point phonons with their ground state (14 atoms, 54 k-points): 33 s on 16 vCPUs (AMD EPYC).", "r²SCAN DFPT permittivity and Born charges with their ground state (14 atoms, 54 k-points, further k-points of its own for the field's response): 9 s on 16 vCPUs (AMD EPYC).", "r²SCAN+rVV10 single point with Berry-phase polarisation, 5 runs (14 atoms, 5×5×5 k-mesh): 10 to 13 s each on 4 vCPUs (AMD EPYC), summing to 56 s.", "Together these used 15 vCPU-minutes."]}}